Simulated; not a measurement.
{"formula": "RbCeVO5", "space_group": "C2/c", "property": "relaxed structure and formation energy", "method": {"name": "r²SCAN", "program": "dft", "known_error": "On oxides and halides in our tests, it missed measured formation enthalpies by 0.07 eV per atom and volumes by 1% on average. Its competing phases and elements may have used any of our builds. Put on one zero, their energies agreed within 0.13 meV per atom in nine of ten, but about one magnetic run in fifty ended in another state."}, "notes": ["A learned potential took the relaxation's first steps, and DFT finished it. No distortion of lower symmetry was looked for, except any that an order of spins or orbitals brings, so the crystal may be unstable against one.", "The hull is built from a list of measured and predicted phases of these elements, in the same method. Most of those were relaxed by a learned potential and then loosely by DFT, which in a few left the potential's cell as it was.", "In our tests the cohesive energies of 22 transition metals missed by 0.4 eV per atom on average, and a compound carries its elements' errors in proportion.", "A label such as O1 counts that element's sites, in the structure's order.", "The formation energy is relative to bcc Rb, fcc Ce, bcc V and O₂ molecules.", "Our list of phases has no other structure of this formula, so none was compared.", "In our tests on thirteen oxides of pentavalent V, the gap in r²SCAN was from 13% narrower than the measured one to 30% wider, and more often wider."], "values": {"formation_energy_eV_per_atom": -2.928, "energy_above_hull_meV_per_atom": 55, "cohesive_energy_eV_per_atom": 5.88, "band_gap_eV": 2.28, "gap_is_direct": true, "least_direct_gap_eV": 2.28, "density_g_per_cm3": 4.27, "volume_Å3_per_atom": 17.31, "magnetic_order": "none", "dimensions_of_bonding": 3, "is_polar": false, "nearest_neighbours_Å": {"V–O": 1.71, "Ce–O": 2.1, "Rb–O": 2.75}, "neighbours": {"Rb": "9 O (7 at 2.75 to 3.03 and 2 at 3.72 Å) and 1 V at 3.56 Å [2 more O at 3.94 Å]", "Ce": "6 O (2 at 2.10, 2 at 2.34 and 2 at 2.37 Å) [CeO₆ octahedron, uneven bonds, angles 83 to 97°]", "V": "4 O (2 at 1.71 and 2 at 1.73 Å) [VO₄ tetrahedron]", "O1": "2 Ce at 2.10 Å (144° apart) and 1 Rb at 2.75 Å", "O2": "1 V at 1.73 Å, 1 Ce at 2.34 Å and 2 Rb at 2.91 and 3.03 Å", "O3": "1 V at 1.71 Å, 1 Ce at 2.37 Å and 2 Rb at 2.88 and 3.72 Å"}, "shortest_distances_of_other_pairs_Å": {"Ce–V": 3.72, "Rb–Ce": 3.85, "Ce–Ce": 3.99}, "lowest_mixture_of_other_formulas": [{"formula": "RbVO3", "space_group": "Pbcm", "share_of_atoms": 0.625, "formation_energy_eV_per_atom": -2.543, "structure_is_from": "the Materials Project"}, {"formula": "CeO2", "space_group": "Fm-3m", "share_of_atoms": 0.375, "formation_energy_eV_per_atom": -3.718, "structure_is_from": "the Materials Project"}], "energy_above_that_mixture_meV_per_atom": 55}, "structure": {"cell": {"a": 7.532, "b": 10.091, "c": 7.979, "beta": 114.03}, "sites": [["Rb", "4e", 0, 0.3359, 0.25], ["Ce", "4a", 0, 0, 0], ["V", "4e", 0, 0.6884, 0.25], ["O", "4e", 0, 0.0635, 0.25], ["O", "8f", 0.0848, 0.2128, 0.6218], ["O", "8f", 0.1811, 0.413, 0.8912]], "relaxed_in": "r²SCAN", "before_relaxation": {"source": "a calculated one from the Alexandria database", "space_group": "C2/c", "cell": {"a": 7.655, "b": 10.185, "c": 8.082, "beta": 114.19}, "sites": [["Rb", "4e", 0, 0.3342, 0.25], ["Ce", "4a", 0, 0, 0], ["V", "4e", 0, 0.6877, 0.25], ["O", "4e", 0, 0.0609, 0.25], ["O", "8f", 0.0818, 0.2124, 0.6187], ["O", "8f", 0.1835, 0.4151, 0.8893]]}}, "notes_on_the_results": {"notes": ["Through its 6 O, Ce shares corners with 2 Ce (Ce–O–Ce 144°) and 4 V. Through its 4 O, V shares corners with 4 Ce. That count leaves out Rb.", "No moments survive from a start with parallel spins.", "The band gap is direct, at the zone-boundary point k = (0, 1, 0). Here k is in the reciprocal axes of the conventional cell."]}, "run_times": {"relaxation_and_ground_state": ["The learned potential PET-OMat, first guess at the structure, which DFT may not use (16 atoms): 12 s on 4 vCPUs (AMD EPYC).", "r²SCAN single point (16 atoms, 36 k-points, spin-polarised): 12 s on 4 vCPUs (AMD EPYC).", "r²SCAN single point (16 atoms, 150 k-points): 21 s on 16 vCPUs (Intel Xeon).", "r²SCAN relaxation (16 atoms, 36 k-points, 5 steps): 10 s on 16 vCPUs (Intel Xeon).", "r²SCAN single point with band energies (16 atoms, 36 k-points, bands at 84 k-points): 11 s on 16 vCPUs (Intel Xeon).", "r²SCAN single point with band energies (16 atoms, 36 k-points, bands at 28 k-points): 21 s on 4 vCPUs (Intel Xeon).", "Together these used 14 vCPU-minutes."]}}